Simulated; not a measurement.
{"formula": "KB3H8", "space_group": "P2_1/m", "property": "phonon spectrum", "method": {"name": "harmonic phonons by finite displacements in r²SCAN", "program": "The DFT code for the forces and phonopy 4.13 for the interpolation, with our own scripts for the force constants and sums", "known_error": "In our tests of r²SCAN on insulators without moments, the highest optical frequency at Γ, without any longitudinal shift, was typically 1.3% from the measured one (91 crystals) and the entropy at 298 K 1.2% (62), with nine in ten within about 6 and 4%, but one soft polar mode was 30% too low."}, "notes": ["The force constants are from frozen waves at 8 distinct wavevectors, on a superlattice that is at least 10 Å across.", "The LO–TO splitting is from Born charges and ε∞ found by perturbation theory with r²SCAN.", "The optical frequencies at Γ are without the shift of the longitudinal modes.", "The sums over the modes are given whether or not the crystal survives to each temperature, and leave out anharmonicity and thermal expansion.", "An instability between the calculated wavevectors could be missed, as could a weak one to a uniform strain.", "The Debye temperature is that of a Debye spectrum with the same mean frequency, and can lie far from the usual one, which rests on the sound waves.", "The dispersion's lines are in the reciprocal axes of the conventional cell, and run from Γ up to the wave that doubles the primitive cell. A point with * is interpolated, which is least sure for the lowest branches, and can make a real mode imaginary. At ζ = 0 the longitudinal modes have their shift for that direction.", "Wavevectors q are in the reciprocal axes of the conventional cell.", "The remaining notes are on the crystal's structure and ground state.", "The gap in r²SCAN is typically 20 to 30% too narrow, by our tests."], "structure": {"cell": {"a": 5.204, "b": 8.036, "c": 5.648, "beta": 93.39}, "sites": [["K", "2e", 0.2301, 0.25, 0.3969], ["B", "2e", 0.6265, 0.25, 0.948], ["B", "4f", 0.2097, 0.6383, 0.2683], ["H", "2e", 0.3948, 0.25, 0.9264], ["H", "2e", 0.7154, 0.25, 0.1496], ["H", "4f", -0.0051, 0.5845, 0.2305], ["H", "4f", 0.329, 0.5741, 0.1034], ["H", "4f", 0.3224, 0.5874, 0.4464]], "relaxed_in": "r²SCAN", "starting_structure": "a measured one from the Crystallography Open Database"}, "values": {"has_imaginary_modes": false, "highest_frequency_cm-1": 2562, "optical_frequencies_at_gamma_cm-1": [52, 71, 83, 90, 100, 109, 124, 138, 150, 153, 158, 178, 187, 187, 193, 247, 265, 424, 427, 588, 591, 617, 636, 727, 727, 766, 769, 817, 819, 848, 852, 853, 854, 913, 914, 982, 984, 1025, 1034, 1038, 1038, 1124, 1128, 1200, 1201, 1202, 1211, 1231, 1233, 1275, 1280, 1413, 1414, 2223, 2224, 2243, 2245, 2464, 2466, 2475, 2481, 2502, 2502, 2520, 2524, 2528, 2532, 2545, 2546], "highest_longitudinal_frequency_at_gamma_cm-1": 2561, "frequencies_at_zone_boundary_cm-1": {"q = (0, 1/2, 0)": [37, 37, 49, 49, 87, 87, 95, 95, 124, 124, 142, 142, 160, 160, 180, 180, 189, 189, 259, 259, 426, 426, 589, 589, 638, 638, 727, 727, 767, 767, 818, 818, 852, 852, 852, 852, 913, 913, 984, 984, 1033, 1033, 1038, 1038, 1126, 1126, 1200, 1200, 1210, 1210, 1232, 1232, 1280, 1280, 1413, 1413, 2224, 2224, 2244, 2244, 2468, 2468, 2479, 2479, 2502, 2502, 2522, 2522, 2530, 2530, 2545, 2545], "q = (1/2, 0, 1/2)": [45, 51, 62, 68, 78, 80, 98, 100, 114, 117, 125, 132, 145, 146, 155, 169, 176, 185, 243, 280, 424, 434, 590, 591, 622, 630, 726, 728, 763, 770, 817, 818, 848, 850, 852, 853, 911, 913, 989, 991, 1030, 1033, 1034, 1038, 1119, 1128, 1204, 1206, 1206, 1207, 1230, 1235, 1275, 1275, 1412, 1415, 2224, 2224, 2245, 2249, 2468, 2474, 2479, 2480, 2498, 2501, 2514, 2515, 2530, 2537, 2550, 2562], "q = (0, 0, 1/2)": [46, 55, 60, 75, 88, 89, 89, 102, 106, 110, 139, 140, 142, 155, 183, 185, 187, 188, 255, 257, 429, 432, 589, 591, 625, 629, 727, 728, 766, 768, 816, 819, 850, 851, 851, 852, 911, 915, 988, 989, 1027, 1032, 1037, 1037, 1124, 1126, 1202, 1204, 1204, 1208, 1232, 1233, 1276, 1276, 1412, 1414, 2224, 2224, 2246, 2247, 2464, 2474, 2479, 2484, 2498, 2502, 2524, 2525, 2528, 2529, 2549, 2553], "q = (0, 1/2, 1/2)": [50, 50, 74, 74, 88, 88, 102, 102, 106, 106, 141, 141, 151, 151, 177, 177, 192, 192, 255, 255, 429, 429, 590, 590, 629, 629, 727, 727, 767, 767, 818, 818, 850, 850, 852, 852, 913, 913, 988, 988, 1030, 1030, 1038, 1038, 1125, 1125, 1202, 1202, 1207, 1207, 1233, 1233, 1276, 1276, 1413, 1413, 2224, 2224, 2246, 2246, 2468, 2468, 2482, 2482, 2500, 2500, 2525, 2525, 2528, 2528, 2551, 2551], "q = (1/2, 1/2, 1/2)": [52, 52, 70, 70, 92, 92, 105, 105, 121, 121, 128, 128, 148, 148, 158, 158, 169, 169, 265, 265, 429, 429, 591, 591, 627, 627, 727, 727, 766, 766, 818, 818, 850, 850, 852, 852, 912, 912, 990, 990, 1032, 1032, 1036, 1036, 1124, 1124, 1205, 1205, 1206, 1206, 1232, 1232, 1275, 1275, 1413, 1413, 2224, 2224, 2247, 2247, 2471, 2471, 2480, 2480, 2499, 2499, 2514, 2514, 2532, 2532, 2557, 2557], "q = (1/2, 0, 0)": [57, 61, 68, 75, 79, 85, 101, 109, 110, 111, 134, 135, 149, 153, 155, 168, 176, 190, 258, 274, 426, 429, 589, 591, 625, 627, 724, 730, 766, 769, 816, 820, 849, 851, 853, 855, 911, 916, 983, 986, 1030, 1034, 1035, 1039, 1123, 1126, 1204, 1205, 1205, 1208, 1230, 1233, 1276, 1277, 1413, 1414, 2224, 2224, 2244, 2247, 2469, 2471, 2474, 2477, 2500, 2501, 2518, 2520, 2534, 2540, 2551, 2555], "q = (1/2, 1/2, 0)": [58, 58, 79, 79, 88, 88, 107, 107, 109, 109, 129, 129, 149, 149, 162, 162, 187, 187, 268, 268, 427, 427, 590, 590, 627, 627, 727, 727, 767, 767, 818, 818, 852, 852, 852, 852, 914, 914, 985, 985, 1032, 1032, 1037, 1037, 1125, 1125, 1204, 1204, 1207, 1207, 1231, 1231, 1277, 1277, 1413, 1413, 2224, 2224, 2246, 2246, 2470, 2470, 2476, 2476, 2500, 2500, 2519, 2519, 2538, 2538, 2551, 2551]}, "dispersion_cm-1": {"(ζ, 0, 0)": {"ζ = 0": [0, 0, 0, 52, 71, 90, 100, 100, 109, 124, 150, 153, 158, 168, 178, 187, 187, 193, 247, 265, 427, 428, 588, 591, 617, 636, 727, 727, 766, 769, 817, 819, 848, 852, 853, 854, 913, 914, 982, 984, 1025, 1034, 1038, 1039, 1124, 1128, 1201, 1202, 1204, 1211, 1232, 1233, 1275, 1280, 1413, 1414, 2223, 2225, 2245, 2245, 2464, 2468, 2475, 2481, 2502, 2502, 2520, 2528, 2532, 2536, 2545, 2555], "ζ = 1/4*": [37, 40, 56, 62, 87, 90, 95, 101, 113, 118, 127, 145, 156, 166, 168, 177, 184, 190, 254, 269, 427, 428, 588, 591, 620, 633, 725, 729, 766, 769, 816, 819, 849, 852, 853, 855, 912, 915, 983, 985, 1027, 1034, 1037, 1039, 1123, 1127, 1203, 1203, 1204, 1210, 1231, 1233, 1275, 1278, 1413, 1414, 2223, 2224, 2244, 2246, 2466, 2469, 2476, 2478, 2501, 2501, 2518, 2525, 2531, 2540, 2547, 2555], "ζ = 1/2": [57, 61, 68, 75, 79, 85, 101, 109, 110, 111, 134, 135, 149, 153, 155, 168, 176, 190, 258, 274, 426, 429, 589, 591, 625, 627, 724, 730, 766, 769, 816, 820, 849, 851, 853, 855, 911, 916, 983, 986, 1030, 1034, 1035, 1039, 1123, 1126, 1204, 1205, 1205, 1208, 1230, 1233, 1276, 1277, 1413, 1414, 2224, 2224, 2244, 2247, 2469, 2471, 2474, 2477, 2500, 2501, 2518, 2520, 2534, 2540, 2551, 2555]}, "(0, ζ, 0)": {"ζ = 0": [0, 0, 0, 52, 71, 83, 90, 100, 124, 131, 138, 150, 158, 158, 178, 187, 193, 195, 250, 265, 424, 427, 588, 591, 636, 640, 727, 727, 766, 769, 817, 820, 850, 852, 853, 854, 913, 914, 983, 984, 1032, 1034, 1038, 1038, 1124, 1128, 1200, 1201, 1208, 1211, 1231, 1233, 1280, 1280, 1413, 1414, 2223, 2225, 2243, 2245, 2466, 2471, 2475, 2481, 2502, 2502, 2520, 2524, 2528, 2532, 2545, 2546], "ζ = 1/4*": [20, 26, 48, 52, 67, 84, 89, 109, 118, 131, 139, 145, 159, 161, 178, 187, 189, 192, 253, 264, 424, 427, 588, 590, 637, 640, 727, 727, 766, 768, 817, 819, 851, 852, 853, 854, 913, 914, 983, 984, 1033, 1034, 1038, 1038, 1124, 1127, 1200, 1200, 1209, 1211, 1231, 1233, 1280, 1280, 1413, 1414, 2224, 2224, 2244, 2245, 2467, 2470, 2476, 2480, 2502, 2502, 2520, 2523, 2529, 2531, 2545, 2546], "ζ = 1/2": [37, 37, 49, 49, 87, 87, 95, 95, 124, 124, 142, 142, 160, 160, 180, 180, 189, 189, 259, 259, 426, 426, 589, 589, 638, 638, 727, 727, 767, 767, 818, 818, 852, 852, 852, 852, 913, 913, 984, 984, 1033, 1033, 1038, 1038, 1126, 1126, 1200, 1200, 1210, 1210, 1232, 1232, 1280, 1280, 1413, 1413, 2224, 2224, 2244, 2244, 2468, 2468, 2479, 2479, 2502, 2502, 2522, 2522, 2530, 2530, 2545, 2545]}, "(0, 0, ζ)": {"ζ = 0": [0, 0, 0, 52, 71, 90, 100, 101, 109, 124, 150, 150, 153, 172, 178, 187, 187, 193, 247, 265, 427, 428, 588, 591, 617, 636, 727, 727, 768, 769, 817, 819, 848, 852, 853, 854, 913, 914, 982, 984, 1025, 1034, 1038, 1038, 1124, 1128, 1201, 1202, 1205, 1211, 1232, 1233, 1275, 1280, 1413, 1414, 2223, 2225, 2245, 2246, 2464, 2475, 2479, 2481, 2502, 2502, 2520, 2528, 2530, 2532, 2545, 2550], "ζ = 1/4*": [31, 35, 57, 61, 82, 93, 99, 101, 104, 114, 144, 146, 149, 167, 175, 184, 186, 193, 249, 263, 428, 430, 588, 591, 620, 634, 727, 727, 767, 769, 816, 820, 849, 851, 852, 853, 912, 914, 985, 987, 1026, 1033, 1037, 1038, 1124, 1127, 1201, 1203, 1205, 1210, 1232, 1233, 1274, 1279, 1413, 1414, 2223, 2224, 2246, 2246, 2464, 2474, 2480, 2481, 2500, 2502, 2521, 2527, 2529, 2531, 2547, 2552], "ζ = 1/2": [46, 55, 60, 75, 88, 89, 89, 102, 106, 110, 139, 140, 142, 155, 183, 185, 187, 188, 255, 257, 429, 432, 589, 591, 625, 629, 727, 728, 766, 768, 816, 819, 850, 851, 851, 852, 911, 915, 988, 989, 1027, 1032, 1037, 1037, 1124, 1126, 1202, 1204, 1204, 1208, 1232, 1233, 1276, 1276, 1412, 1414, 2224, 2224, 2246, 2247, 2464, 2474, 2479, 2484, 2498, 2502, 2524, 2525, 2528, 2529, 2549, 2553]}}, "density_of_states": {"bin_width_cm-1": 200, "percent_of_modes": [25, 3, 6, 8, 14, 8, 11, 3, 0, 0, 0, 6, 17]}, "mean_frequency_cm-1": 1054, "mean_frequency_by_element_cm-1": {"K": 90, "B": 601, "H": 1344}, "debye_temperature_of_the_mean_frequency_K": 2021, "widest_gap_cm-1": 808, "branch_groups": [{"branches": 18, "range_cm-1": [0, 195], "kinetic_energy_percent": {"B": 44, "K": 33, "H": 23}}, {"branches": 2, "range_cm-1": [243, 280], "kinetic_energy_percent": {"H": 75, "B": 24}}, {"branches": 2, "range_cm-1": [423, 434], "kinetic_energy_percent": {"H": 96}}, {"branches": 2, "range_cm-1": [588, 591], "kinetic_energy_percent": {"B": 84, "H": 16}}, {"branches": 2, "range_cm-1": [617, 640], "kinetic_energy_percent": {"B": 66, "H": 34}}, {"branches": 2, "range_cm-1": [724, 730], "kinetic_energy_percent": {"H": 85, "B": 15}}, {"branches": 2, "range_cm-1": [763, 770], "kinetic_energy_percent": {"H": 89, "B": 11}}, {"branches": 2, "range_cm-1": [816, 820], "kinetic_energy_percent": {"H": 66, "B": 34}}, {"branches": 4, "range_cm-1": [848, 855], "kinetic_energy_percent": {"B": 55, "H": 45}}, {"branches": 2, "range_cm-1": [911, 916], "kinetic_energy_percent": {"H": 68, "B": 32}}, {"branches": 2, "range_cm-1": [982, 991], "kinetic_energy_percent": {"H": 94}}, {"branches": 4, "range_cm-1": [1025, 1039], "kinetic_energy_percent": {"H": 90}}, {"branches": 2, "range_cm-1": [1119, 1128], "kinetic_energy_percent": {"H": 100}}, {"branches": 4, "range_cm-1": [1200, 1211], "kinetic_energy_percent": {"H": 90, "B": 10}}, {"branches": 2, "range_cm-1": [1229, 1235], "kinetic_energy_percent": {"H": 87, "B": 13}}, {"branches": 2, "range_cm-1": [1274, 1280], "kinetic_energy_percent": {"H": 97}}, {"branches": 2, "range_cm-1": [1412, 1415], "kinetic_energy_percent": {"H": 98}}, {"branches": 2, "range_cm-1": [2223, 2225], "kinetic_energy_percent": {"H": 94}}, {"branches": 2, "range_cm-1": [2243, 2249], "kinetic_energy_percent": {"H": 94}}, {"branches": 4, "range_cm-1": [2464, 2485], "kinetic_energy_percent": {"H": 95}}, {"branches": 2, "range_cm-1": [2498, 2503], "kinetic_energy_percent": {"H": 95}}, {"branches": 6, "range_cm-1": [2514, 2562], "kinetic_energy_percent": {"H": 89, "B": 11}}], "zero_point_energy_meV_per_atom": 195.9, "vibrational_free_energy_meV_per_atom": {"50 K": 196, "100 K": 194, "200 K": 187, "298 K": 177, "600 K": 124, "1000 K": 17}, "vibrational_entropy_J_per_K_mol_atoms": {"50 K": 1.6, "100 K": 4.4, "200 K": 8.7, "298 K": 12.2, "600 K": 21.0, "1000 K": 30.1}, "isochoric_heat_capacity_J_per_K_mol_atoms": {"50 K": 2.8, "100 K": 5.2, "200 K": 7.6, "298 K": 9.9, "600 K": 15.6, "1000 K": 19.7}, "isochoric_specific_heat_at_298_K_J_per_g_K": 1.5, "mean_on_site_force_constant_N_per_m": {"K": 23, "B": 464, "H": 146}, "rms_displacement_along_one_axis_at_298_K_Å": {"K": 0.206, "B": 0.185, "H": 0.262}, "rms_displacement_along_one_axis_at_0_K_Å": {"K": 0.077, "B": 0.086, "H": 0.162}, "rms_displacement_by_axis_at_298_K_Å": {"K": {"a": 0.213, "b": 0.17, "c": 0.224}, "B": {"a": 0.195, "b": 0.175, "c": 0.183}, "H": {"a": 0.271, "b": 0.25, "c": 0.264}}}, "ground_state": {"method": "r²SCAN", "program": "dft", "energy_above_hull_meV_per_atom": 55, "magnetic_order": "none"}, "notes_on_the_results": {"notes": ["The zone's boundary is listed only where a wave doubles the cell. The softest mode there has 67% of its kinetic energy on K and 25% on B. K moves furthest."]}, "run_times": {"this_property": ["r²SCAN single point, 43 runs (24 atoms, 48 k-points): 10 to 18 s each on 4 vCPUs (AMD EPYC), summing to 10 min.", "r²SCAN single point, 135 runs (48 atoms, 24 k-points): 4 to 12 s each on 16 vCPUs, summing to 20 min.", "r²SCAN DFPT permittivity and Born charges with their ground state (24 atoms, 36 k-points, further k-points of its own for the field's response): 13 s on 16 vCPUs (AMD EPYC).", "phonopy, phonon spectrum and thermal properties from given force constants (24 atoms): 9 s on 4 vCPUs (AMD EPYC).", "phonopy, phonon density of states from given force constants (24 atoms): 5 s on 4 vCPUs (AMD EPYC).", "phonopy, phonon dispersion from given force constants (24 atoms): 2 s on 4 vCPUs (AMD EPYC).", "Together these used 6.0 vCPU-hours."]}}